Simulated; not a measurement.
{"formula": "Ru3AuAl4", "space_group": "Pmmm", "property": "Mössbauer parameters", "of": {"nucleus": "99Ru"}, "method": {"name": "r²SCAN", "program": "dft", "known_error": "In our tests its isomer shifts missed 11 measured ones by 0.06 mm/s on average, of a range of 1.9."}, "notes": ["The parameters are for atoms at rest. Velocities are for the γ ray of 89.4 keV. The coupling is eQVzz, for the excited level's tabulated quadrupole moment Q of +231 mb (Stone, IAEA, INDC(NDS)-0833, 2021). A site's number counts its element's sites in the structure's order.", "The isomer shift is against Ru metal, from the density at the nucleus by a straight line that is fitted to the measured shifts of 11 sites. Four of those are complex ions, which we calculated in salts of our own choice. We haven't compared this nucleus's calculated couplings with measured ones.", "Spin–orbit coupling is left out, which can move the gradients at and beside Au. In our tests it moved some heavy elements' by next to nothing, and Bi's in Bi₂Se₃ by over half."], "caution": "Some of these results are doubtful; see the notes after them.", "structure": {"cell": {"a": 3.087, "b": 4.198, "c": 8.479}, "sites": [["Ru", "1a", 0, 0, 0], ["Ru", "2r", 0, 0.5, 0.2602], ["Au", "1c", 0, 0, 0.5], ["Al", "1f", 0.5, 0.5, 0], ["Al", "1h", 0.5, 0.5, 0.5], ["Al", "2s", 0.5, 0, 0.2315]], "relaxed_in": "r²SCAN", "starting_structure": "a calculated one from the Alexandria database"}, "values": {"sites": {"Ru1": {"isomer_shift_mm_per_s": -0.43, "quadrupole_coupling_mm_per_s": 0.07}, "Ru2": {"isomer_shift_mm_per_s": -0.51, "quadrupole_coupling_mm_per_s": -0.1, "Vzz_1e21_V_per_m2": -1.32, "asymmetry": 0.14, "Vzz_axis": "along a"}}, "mean_isomer_shift_mm_per_s": -0.49}, "ground_state": {"method": "r²SCAN", "program": "dft", "energy_above_hull_meV_per_atom": 0, "magnetic_order": "none"}, "notes_on_the_results": {"notes": ["At Ru1, a coarser mesh of k-points changes the quadrupole coupling by 0.02 mm/s.", "At Ru1 the asymmetry is so near 1 that the quadrupole coupling and Vzz have no sign.", "So its gradient, in 10²¹ V/m², isn't given as a value: Vzz = ±0.91 and η = 0.98.", "At Ru2, a coarser mesh of k-points changes the quadrupole coupling by 0.01 mm/s.", "By Löwdin's projections, Ru1's d orbitals hold 7.70 electrons, and dxy + dx²−y² − (dxz + dyz)/2 − dz² is +0.03, with z along the axis of Vzz; Ru2's d orbitals hold 7.67 electrons, and dxy + dx²−y² − (dxz + dyz)/2 − dz² is +0.05, with z along the axis of Vzz. These counts move charge from anions to cations, so they compare only between sites with like neighbours, and to about 0.03 electron. A positive imbalance makes Vzz more positive, but uneven p orbitals, which aren't counted, often outweigh it."]}, "run_times": {"this_property": ["r²SCAN single point with electric field gradients, 2 runs (8 atoms): 14 s (1,650 k-points) and 17 s (3,458 k-points) on 16 vCPUs (AMD EPYC).", "r²SCAN single point (8 atoms, 792 k-points): 20 s on 4 vCPUs (AMD EPYC).", "Together these used 9.6 vCPU-minutes."]}}